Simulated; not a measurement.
{"formula": "Ti4TaRu", "space_group": "C2/m", "property": "magnetic moments under pressure", "method": {"name": "r²SCAN, from cells of slightly less and more volume with the shape and atoms relaxed, at 0 K", "program": "dft", "known_error": "In our tests of r²SCAN on three strongly magnetic metals, the net moment's fall with pressure was within 12% of the measured one in two of them, but three times too small in YFe₂, and in 29 crystals whose d ln m/d ln V was 1 or more, another meta-GGA found no magnetic order in half, and typically differed by a factor of two in the rest."}, "notes": ["The values leave out spin–orbit coupling."], "caution": "The crystal's structure or ground state is in some doubt; see the notes after the results.", "values": {"log_moment_slope_with_log_volume": 14.1, "hydrostatic_bulk_modulus_GPa": 154}, "structure": {"cell": {"a": 9.523, "b": 4.512, "c": 5.517, "beta": 124.41}, "sites": [["Ti", "4i", 0.3078, 0, 0.6636], ["Ti", "4i", 0.3448, 0, 0.1859], ["Ta", "2a", 0, 0, 0], ["Ru", "2c", 0, 0, 0.5]], "relaxed_in": "r²SCAN", "starting_structure": "a calculated one from the Alexandria database"}, "ground_state": {"method": "r²SCAN", "program": "dft", "energy_above_hull_meV_per_atom": 32, "magnetic_order": "antiferromagnetic", "kind_of_order_is_decided_in_this_method": false}, "notes_on_the_results": {"notes": ["With 2% less and more volume (steps of 0.02 in ln V), and the shape and atoms relaxed, in the same magnetic order, the pressure changes by +3.18 and −2.98 GPa, which is a bulk modulus of 154 GPa. Each 1% of volume changes a by 0.31%, b by 0.38% and c by 0.27%, and the angles too.", "The integral of the spin density's size, which is 0.17 μB per atom, changes by −33.57% when squeezed and by +22.97% when stretched, so d ln m/d ln V is 14.14.", "The remaining notes are on the crystal's structure and ground state.", "The magnetic order is undecided, since the lowest states are too close to rank with confidence. DFT often gives a metal weak moments that the real one lacks, so this one's may not be real."]}, "run_times": {"this_property": ["r²SCAN relaxation in a fixed cell, 9 runs (6 atoms, 972 k-points, spin-polarised): from 42 s (1 step) to 1.8 min (4 steps) on 16 vCPUs, summing to 11 min."]}}